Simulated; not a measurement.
{"formula": "Mg2ScO2(BO3)", "space_group": "Pbam", "property": "Seebeck coefficient against doping and temperature", "of": {"carriers": "electrons"}, "method": {"name": "Boltzmann equation at a constant relaxation time, on HSE06's bands with spin–orbit coupling, as our own script fitted them to its levels and r²SCAN's", "program": "The DFT code and BoltzTraP2 26.3.1", "known_error": "In our only tests with gaps over 1 eV in r²SCAN, on three oxides and TiCoSb, whose gaps reach 2.2 eV, it fell short of all 14 measured coefficients, typically by a third. Our checks add no k-points between the lines that a note describes, so a value can occasionally be off by several times what they show, above all where many bands cross near an edge, as in a supercell."}, "notes": ["Each mass is that of one parabolic band with as many electrons and the same conductivity or Seebeck coefficient.", "While one sign of carrier conducts, the coefficient depends on how the relaxation time changes with energy, and not on its length. The second set of values has scattering in proportion to the density of states, which in doped crystals missed measurements by more, nearly always falling short, and sometimes had the wrong sign.", "Doping only moves the Fermi level in the static crystal's bands, which is crude at 10²¹ per cm³. Phonon drag and polarons are left out, and whether the crystal can be so doped or so heated isn't calculated.", "The remaining notes are on the crystal's structure and ground state.", "The gap in r²SCAN is typically 20 to 30% too narrow, by our tests."], "caution": "Some of these results are doubtful; see the notes after them.", "values": {"net_doping_per_cm3": [1e+18, 1e+19, 1e+20, 1e+21], "seebeck_coefficient_microvolt_per_K": {"300 K": [-620, -423, -234, -83], "600 K": [-718, -520, -324, -145], "900 K": [-770, -572, -375, -186]}, "seebeck_coefficient_with_scattering_by_density_of_states_microvolt_per_K": {"300 K": [-552, -355, -174, -54], "600 K": [-660, -462, -269, -101], "900 K": [-715, -517, -320, -137]}, "seebeck_coefficient_by_axis_microvolt_per_K": {"a": {"300 K": [-558, -361, -167, -3], "600 K": [-631, -433, -236, -59], "900 K": [-693, -495, -299, null]}, "b": {"300 K": [-573, -375, -180, 11], "600 K": [-641, -443, -246, null], "900 K": [-712, -514, -318, null]}, "c": {"300 K": [-630, -433, -244, -87], "600 K": [-726, -528, -332, -149], "900 K": [-775, -576, -379, -188]}}, "conductivity_over_relaxation_time_1e18_per_ohm_m_s": {"300 K": [0.018, 0.18, 1.7, 15], "600 K": [0.016, 0.16, 1.6, 14], "900 K": [0.014, 0.14, 1.4, 13]}, "conductivity_over_relaxation_time_by_axis_1e18_per_ohm_m_s": {"a": {"300 K": [0.004, 0.04, 0.34, 1.0], "600 K": [0.0019, 0.019, 0.18, 0.87], "900 K": [0.0012, 0.012, 0.11, null]}, "b": {"300 K": [0.0044, 0.044, 0.4, 1.3], "600 K": [0.0023, 0.023, 0.22, 1.1], "900 K": [0.0015, 0.015, 0.14, null]}, "c": {"300 K": [0.045, 0.45, 4.4, 43], "600 K": [0.043, 0.43, 4.3, 41], "900 K": [0.04, 0.4, 4.0, 38]}}, "fermi_level_above_the_conduction_band_bottom_eV": {"300 K": [-0.12, -0.06, 0.01, 0.12], "600 K": [-0.3, -0.18, -0.06, 0.1], "900 K": [-0.5, -0.32, -0.14, 0.06]}, "conductivity_mass_in_electron_masses": {"300 K": [1.6, 1.6, 1.6, 1.9], "600 K": [1.8, 1.8, 1.8, 2.0], "900 K": [2.0, 2.0, 2.0, 2.1]}, "seebeck_mass_in_electron_masses": {"300 K": [2.7, 2.7, 2.8, 2.9], "600 K": [2.8, 2.8, 2.9, 2.9], "900 K": [2.8, 2.8, 2.8, 2.8]}, "highest_power_factor_over_relaxation_time_1e10_W_per_m_K2_s": {"300 K": 12, "600 K": 30, "900 K": 46}, "doping_at_that_power_factor_per_cm3": {"300 K": 4e+20, "600 K": 1e+21, "900 K": 1e+21}, "seebeck_coefficient_at_that_power_factor_microvolt_per_K": {"300 K": -138, "600 K": -148, "900 K": -186}, "gap_of_these_bands_eV": 6.6}, "structure": {"cell": {"a": 9.385, "b": 12.423, "c": 3.089}, "sites": [["Mg", "2a", 0, 0, 0], ["Mg", "2d", 0, 0.5, 0.5], ["Mg", "4g", 0.0048, 0.283, 0], ["Sc", "4h", 0.2379, 0.1184, 0.5], ["B", "4h", 0.2215, 0.8603, 0.5], ["O", "4g", 0.1026, 0.1431, 0], ["O", "4g", 0.1125, 0.5772, 0], ["O", "4h", 0.1312, 0.356, 0.5], ["O", "4h", 0.1437, 0.7651, 0.5], ["O", "4h", 0.148, 0.957, 0.5]], "relaxed_in": "r²SCAN", "starting_structure": "a guess, made by putting other elements into another crystal's structure, and relaxing or resizing it with learned potentials"}, "ground_state": {"method": "r²SCAN", "program": "dft", "energy_above_hull_meV_per_atom": 1, "magnetic_order": "none"}, "notes_on_the_results": {"notes": ["The bands are r²SCAN's, corrected by a fit to HSE06's own levels at 38 k-points. Near the edges the fit misses a point that is left out of it by about 7 meV, on average.", "The bands have a gap of 6.60 eV, against a gap of 5.27 eV in r²SCAN with spin–orbit coupling.", "The sums count the calculated bands' states within 1.2 eV of the band edges, with BoltzTraP2's limit on the Fermi function's argument (fd._FD_XMAX) set to 60. For the second set, our script finds the mean squared velocity at each energy in bins of 0.005 meV, on up to eight randomly shifted k-meshes.", "BoltzTraP2 interpolated the bands from 540 k-points that symmetry leaves distinct, and misses further points near the edges by about 1 meV. The crystal's lattice planes lie up to 12.4 Å apart, so each k-point near a band edge was put on a line of 16 across the zone, at right angles to those planes. As a check, the sums were repeated with lines of half as many, and with a Fourier series that is smoother from one line to the next, each time with other random shifts. That changes the given tables of Seebeck coefficients and conductivities by 4% or less, with a coefficient's size taken as at least 86 μV/K and at most 500. Any that it changes by over 5%, or doesn't give, is null, as is an axis's coefficient wherever its conductivity is. So is any mass or power factor that rests on one, or itself changes by over 10%, or whose best doping isn't settled. The values along an axis are null wherever it conducts under 2% as well as the best, since the fit's errors of a few meV can exceed the bands' own dispersion along it.", "The values without an axis are for grains of all orientations side by side. It can conduct under 5% as well along a and along b as it does at best, so the coefficient there is of little use.", "The highest power factor is sought among the dopings of 10¹⁷ to 10²¹ per cm³ that give the coefficient the carriers' own sign, and leave the Fermi level within 0.5 eV of the gap. At 900 K it is still rising at one of those limits."]}, "run_times": {"this_property": ["r²SCAN+SOC single point with band energies, 6 runs (36 atoms, 24 k-points): from 35 s (bands at 8 k-points) to 86 s (bands at 47 k-points) on 16 vCPUs (Intel Xeon), summing to 6.0 min.", "Gaussian-process model of a hybrid's correction to the bands, 3 runs: 2 to 3 s each on 4 vCPUs (AMD EPYC), summing to 7 s.", "HSE06+SOC single point with band energies, 5 runs (36 atoms, 12 k-points, bands at 6 k-points, light settings): 1.9 to 2.5 min each on 32 vCPUs (Intel Xeon), summing to 11 min.", "r²SCAN+SOC single point with band energies, 7 runs (36 atoms, 24 k-points): from 69 s (bands at 54 k-points) to 2.5 min (bands at 55 k-points) on 16 vCPUs (Intel Xeon), summing to 11 min.", "BoltzTraP2, band interpolation and Boltzmann transport, 3 runs (36 atoms, 34 bands): from 27 s to 44 s (both of those: 540 irreducible k-points) on 4 vCPUs (AMD EPYC), summing to 1.8 min.", "Together these used 11 vCPU-hours."]}}